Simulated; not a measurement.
{"material": "amorphous SiO₂/largely crystalline HfO₂ with an oxide layer of 50% Dy and 50% La, at 3.6×10¹⁴ cations/cm²", "family": "thinner and thicker dipole layers between amorphous silica and largely crystalline hafnia", "design": {"dopant": "La", "codopant": "Dy", "share": 50, "cations": 4}, "added_cations_1e14_per_cm2": {"Dy": 1.81, "La": 1.81}, "method": "Learned potentials made this structure. NEP89 quenched the two films, and PET-MAD relaxed them, and then, with every mass set to 25 u, melted the middle of the stack at 5000 K, held it at 3200 K for 4.5 ps, cooled it to 1400 K in 9 ps and then to 100 K, and relaxed it. r²SCAN in our DFT code at 500 eV (PAW, Γ point, dipole correction) then relaxed it for up to 12 steps, towards 0.12 eV/Å. Atoms tagged 0 stayed where the potentials put them, and those tagged 2 moved as one body. The undoped stacks' and crystalline oxides' values were calculated beforehand in our DFT code, with the same PAW files. A threshold shift is the vacuum step of a blank, which is the same stack with a layer of HfO₂, less this stack's. The learned potential is poor for open 4f shells, so it melted Y in place of Dy, and only the DFT relaxation tells the two apart. There Dy is trivalent, with its 4f electrons held in the core, so their levels are left out of the gap. The blank's layer has as many cations as this one. What HSE06 adds to the blank is taken from a blank with eight. No cell was tested for whether bonds still join the silica to the hafnia.", "check_against_measurements": "At this dose the method failed its check. With La, Al and Y, mean shifts from the blank were 0.165 V off, where predicting no shift gives 0.166, though the three came out in the measured order. From the stack with no layer, which wasn't the check's zero, they were 0.05 V off. The measured values were interpolated or scaled from other doses, and the other elements and quantities are unchecked at this one. Measured with Dy alone, in other stacks: about −0.25 V from a 1 nm cap, of which an unknown share reached the interface (Van Elshocht et al., Journal of Vacuum Science and Technology B 27, 209, 2009). Measured with La alone, in other stacks: −55 mV for each 10¹⁴/cm² (Suarez-Segovia et al., IEEE Electron Device Letters), and −0.35 V from a cap of unknown dose (Sato et al., VLSI Symposium 2008).", "limits": "There is no silicon channel, gate metal or fixed charge, and the layer was put at the interface by hand. The potentials have no explicit long-range electrostatics. PET-MAD's energies favour large dipoles more than r²SCAN's do, so it probably exaggerates differences between layers. The slab's free faces can set its gap. The melt's height is fixed by an assumed volume for each oxide, which the added thickness mostly repeats.", "note": "This is one small glass. Its step scatters from glass to glass by 0.6 to 1.2 V, depending on the layer, so only the mean of many is a prediction. A state's shares are as our DFT code divides it among the atoms, and another division would give other shares.", "caution": "Some of these results are doubtful; see the notes after them.", "zero_of_the_shifts": "The blank only adds HfO₂ to HfO₂, which should shift nothing, yet its vacuum step lies 0.21 ± 0.05 V from that of the stack with no layer, for an unknown cause. So the zero of these shifts is unsure by about that much, and those from the blank were mostly more negative than the measured ones.", "threshold_shift_of_all_cells_V": {"mean": -0.312, "standard_error": 0.072, "cells": 128, "mean_from_the_stack_with_no_layer": -0.099}, "r2SCAN": {"vacuum_step_hafnia_less_silica_eV": -1.352, "slab_gap_eV": 3.823, "highest_filled_state_shares": {"O": 0.95, "Si": 0.03, "Hf": 0.0, "La": 0.0, "Dy": 0.02}, "lowest_empty_state_shares": {"O": 0.44, "Si": 0.0, "Hf": 0.45, "La": 0.0, "Dy": 0.11}, "threshold_shift_V": 0.232, "largest_force_left_eV_per_angstrom": 0.106, "dopants": {"Dy": {"effective_coordination_number": 5.62, "oxygen_bond_angstrom": 2.309, "share_of_its_oxygens_on_Si": 0.25, "share_of_its_oxygens_on_Hf": 0.92}, "La": {"effective_coordination_number": 4.07, "oxygen_bond_angstrom": 2.371, "share_of_its_oxygens_on_Si": 0.33, "share_of_its_oxygens_on_Hf": 0.78}}, "Si_O_Si_bridges": 46, "oxygens_on_one_Si": 5, "O_O_bonds": 0}, "HSE06_on_that_structure": {"vacuum_step_hafnia_less_silica_eV": -1.466, "slab_gap_eV": 4.898}, "structure_from_the_learned_potentials": {"cell_angstrom": [10.5, 10.5, 28.0], "elements": "O O O O Si O O Si O O O Si O O Si O O Si O O O O O O O O O O Si O Si O Si O O Si O Si O O O O Si O Si O O Si O O Si Si Si O O Si O O O O O Si Si O Si Si O Si Si Si O O O O O O O O O O O Hf Hf O Hf Hf O O O O O O O O O O O O O Hf O Hf O Hf O O O Hf O O O O Hf O O O O O Hf O Hf O Hf Hf Hf Hf Hf Hf Hf Hf O O O Hf Hf O O Hf O O O Hf O Hf O O O La O O Dy O La Dy", "tags": "1011110101001111001100110100100110001000100101010101011100000001010010011121111122212121112221212222221212111222111122121121111121221222222211121111111111", "positions_angstrom": [[1.25, 1.85, 9.994], [8.316, 8.392, 5.442], [5.315, 1.495, 12.376], [0.691, 0.083, 11.891], [1.114, 1.635, 11.607], [9.733, 6.49, 12.76], [6.318, 6.711, 5.263], [3.867, 0.742, 12.063], [1.421, 1.264, 5.517], [6.362, 0.979, 10.065], [6.534, 1.057, 5.942], [5.37, 5.598, 5.955], [5.626, 8.986, 10.235], [4.261, 5.539, 9.892], [7.035, 8.859, 11.034], [10.493, 2.698, 12.089], [9.181, 1.003, 5.583], [1.27, 0.757, 8.814], [10.062, 8.433, 11.344], [7.98, 2.026, 11.792], [0.269, 9.429, 5.718], [5.67, 9.144, 5.75], [7.535, 7.428, 11.655], [3.088, 7.426, 9.074], [2.613, 5.385, 7.558], [1.957, 5.845, 11.255], [7.86, 4.992, 8.119], [8.038, 2.604, 7.3], [2.989, 6.945, 10.671], [3.978, 0.631, 5.718], [2.709, 4.539, 6.174], [9.258, 6.267, 9.988], [3.792, 8.253, 13.217], [3.137, 3.019, 6.471], [5.168, 0.045, 8.015], [8.206, 8.943, 8.342], [1.014, 9.793, 9.44], [0.126, 0.5, 6.1], [1.202, 4.577, 5.581], [2.591, 0.856, 7.887], [2.605, 1.757, 12.296], [9.595, 8.329, 7.763], [6.825, 8.054, 6.024], [5.196, 7.944, 14.0], [2.78, 1.459, 6.386], [3.866, 0.386, 10.448], [8.992, 4.563, 5.78], [9.179, 7.069, 11.367], [10.44, 6.802, 5.789], [7.136, 10.05, 12.142], [10.389, 5.257, 6.262], [0.901, 9.256, 10.943], [3.793, 6.082, 8.398], [8.166, 9.088, 9.908], [9.219, 3.72, 10.05], [6.728, 1.071, 11.643], [3.939, 5.173, 5.286], [8.042, 10.459, 7.776], [7.034, 8.044, 7.653], [0.086, 0.824, 7.713], [4.993, 6.322, 7.355], [9.786, 8.22, 6.148], [7.77, 4.099, 6.77], [3.791, 9.872, 12.914], [9.235, 4.966, 8.989], [5.184, 10.45, 9.599], [6.305, 4.276, 6.111], [5.329, 0.082, 6.392], [9.017, 3.29, 11.628], [7.97, 1.132, 6.665], [10.423, 5.112, 7.897], [4.151, 7.221, 11.912], [10.478, 4.262, 14.226], [2.219, 8.123, 18.233], [5.783, 7.099, 22.683], [9.04, 4.865, 16.37], [4.99, 2.418, 16.544], [7.378, 6.21, 18.352], [4.766, 0.075, 18.934], [4.222, 4.257, 13.66], [8.546, 1.847, 20.92], [1.826, 8.844, 22.309], [4.412, 0.096, 21.21], [0.584, 0.17, 14.833], [9.66, 3.598, 21.21], [5.546, 5.484, 18.577], [5.824, 5.342, 20.727], [0.768, 5.63, 17.492], [6.695, 5.519, 14.326], [8.047, 7.454, 15.175], [8.225, 7.094, 22.735], [2.973, 0.095, 22.734], [3.297, 5.346, 20.921], [0.282, 8.578, 16.628], [0.532, 7.097, 22.681], [4.841, 3.622, 19.045], [5.783, 3.595, 22.684], [0.576, 8.844, 20.724], [2.974, 3.595, 22.737], [1.825, 5.345, 22.309], [8.225, 0.095, 22.733], [7.078, 8.844, 22.31], [5.202, 5.323, 16.588], [1.826, 1.843, 22.309], [9.56, 7.416, 19.026], [0.574, 5.346, 20.723], [9.508, 3.643, 19.061], [1.833, 7.109, 16.314], [4.665, 7.145, 19.081], [3.296, 1.846, 20.921], [8.548, 8.844, 20.92], [8.545, 5.346, 20.919], [8.75, 5.578, 14.415], [0.271, 6.703, 14.969], [10.34, 2.323, 16.698], [3.175, 10.251, 16.576], [8.224, 3.597, 22.737], [5.824, 1.837, 20.727], [6.006, 7.116, 15.566], [0.573, 1.836, 20.725], [0.457, 9.023, 18.537], [9.154, 10.238, 19.041], [7.076, 1.843, 22.311], [4.072, 8.916, 17.722], [1.596, 0.891, 16.28], [0.627, 4.097, 16.04], [9.458, 1.717, 18.36], [9.358, 5.487, 18.242], [4.411, 3.596, 21.213], [5.574, 1.842, 18.327], [2.974, 7.095, 22.735], [5.824, 8.843, 20.727], [2.294, 2.769, 15.886], [9.662, 0.096, 21.208], [7.077, 5.345, 22.311], [3.296, 8.845, 20.92], [0.533, 3.597, 22.679], [4.412, 7.097, 21.21], [5.784, 0.096, 22.683], [0.533, 0.096, 22.681], [0.838, 0.467, 18.129], [4.04, 3.901, 15.573], [7.507, 1.709, 18.014], [9.662, 7.096, 21.208], [6.119, 8.555, 17.13], [8.263, 4.423, 12.501], [2.452, 7.724, 13.982], [5.649, 5.238, 12.29], [2.388, 5.234, 15.508], [2.187, 8.38, 11.244], [7.422, 8.526, 18.855], [3.854, 7.516, 16.294], [9.953, 8.822, 14.419], [1.482, 5.71, 13.316]]}, "structure_after_r2SCAN": {"cell_angstrom": [10.5, 10.5, 28.0], "elements": "O O O O Si O O Si O O O Si O O Si O O Si O O O O O O O O O O Si O Si O Si O O Si O Si O O O O Si O Si O O Si O O Si Si Si O O Si O O O O O Si Si O Si Si O Si Si Si O O O O O O O O O O O Hf Hf O Hf Hf O O O O O O O O O O O O O Hf O Hf O Hf O O O Hf O O O O Hf O O O O O Hf O Hf O Hf Hf Hf Hf Hf Hf Hf Hf O O O Hf Hf O O Hf O O O Hf O Hf O O O La O O Dy O La Dy", "tags": "1011110101001111001100110100100110001000100101010101011100000001010010011121111122212121112221212222221212111222111122121121111121221222222211121111111111", "positions_angstrom": [[1.24, 1.834, 10.002], [8.316, 8.392, 5.442], [5.339, 1.488, 12.371], [0.766, 0.031, 11.881], [1.142, 1.602, 11.617], [9.912, 6.554, 12.705], [6.318, 6.711, 5.263], [3.903, 0.75, 12.031], [1.421, 1.264, 5.517], [6.394, 0.977, 10.061], [6.534, 1.057, 5.942], [5.37, 5.598, 5.955], [5.645, 8.993, 10.283], [4.262, 5.551, 9.883], [7.075, 8.883, 11.056], [10.492, 2.625, 12.097], [9.181, 1.003, 5.583], [1.27, 0.757, 8.814], [10.066, 8.475, 11.244], [7.954, 2.109, 11.803], [0.269, 9.429, 5.718], [5.67, 9.144, 5.75], [7.613, 7.456, 11.674], [3.098, 7.43, 9.059], [2.613, 5.385, 7.558], [1.954, 5.762, 11.143], [7.86, 4.992, 8.119], [8.038, 2.604, 7.3], [3.013, 6.867, 10.633], [3.978, 0.631, 5.718], [2.709, 4.539, 6.174], [9.241, 6.268, 9.976], [3.934, 8.259, 13.17], [3.137, 3.019, 6.471], [5.168, 0.045, 8.015], [8.206, 8.943, 8.342], [1.095, 9.774, 9.41], [0.126, 0.5, 6.1], [1.202, 4.577, 5.581], [2.591, 0.856, 7.887], [2.638, 1.753, 12.285], [9.595, 8.329, 7.763], [6.825, 8.054, 6.024], [5.4, 7.948, 13.825], [2.78, 1.459, 6.386], [3.884, 0.406, 10.419], [8.992, 4.563, 5.78], [9.25, 7.085, 11.346], [10.44, 6.802, 5.789], [7.209, 10.089, 12.14], [10.389, 5.257, 6.262], [0.953, 9.225, 10.9], [3.793, 6.082, 8.398], [8.161, 9.108, 9.898], [9.243, 3.71, 10.034], [6.753, 1.098, 11.638], [3.939, 5.173, 5.286], [8.042, 10.459, 7.776], [7.034, 8.044, 7.653], [0.086, 0.824, 7.713], [4.993, 6.322, 7.355], [9.786, 8.22, 6.148], [7.77, 4.099, 6.77], [3.857, 9.858, 12.844], [9.235, 4.966, 8.989], [5.212, 10.447, 9.601], [6.305, 4.276, 6.111], [5.329, 0.082, 6.392], [9.069, 3.298, 11.622], [7.97, 1.132, 6.665], [10.423, 5.112, 7.897], [4.138, 7.151, 11.911], [10.75, 4.347, 14.141], [2.535, 8.247, 18.11], [6.145, 7.242, 22.557], [9.326, 4.96, 16.318], [5.299, 2.539, 16.448], [7.697, 6.365, 18.228], [5.103, 0.206, 18.823], [4.485, 4.293, 13.595], [8.907, 1.99, 20.795], [2.187, 8.987, 22.184], [4.774, 0.238, 21.084], [0.832, 0.309, 14.727], [10.021, 3.74, 21.084], [5.875, 5.628, 18.467], [6.186, 5.485, 20.601], [1.062, 5.761, 17.404], [6.932, 5.619, 14.317], [8.295, 7.577, 15.063], [8.587, 7.236, 22.61], [3.335, 0.238, 22.608], [3.658, 5.489, 20.796], [0.601, 8.716, 16.506], [0.894, 7.24, 22.556], [5.192, 3.76, 18.934], [6.145, 3.738, 22.559], [0.937, 8.986, 20.599], [3.335, 3.738, 22.612], [2.187, 5.488, 22.184], [8.586, 0.237, 22.608], [7.439, 8.987, 22.185], [5.458, 5.469, 16.507], [2.188, 1.986, 22.184], [9.885, 7.561, 18.913], [0.936, 5.489, 20.598], [9.85, 3.77, 18.953], [2.124, 7.229, 16.199], [5.001, 7.293, 18.959], [3.658, 1.989, 20.795], [8.909, 8.987, 20.795], [8.907, 5.489, 20.794], [8.987, 5.682, 14.396], [0.473, 6.768, 14.919], [10.636, 2.433, 16.593], [3.461, 10.385, 16.468], [8.586, 3.74, 22.611], [6.185, 1.98, 20.602], [6.238, 7.245, 15.467], [0.935, 1.979, 20.6], [0.774, 9.15, 18.412], [9.452, 10.356, 18.896], [7.438, 1.986, 22.186], [4.378, 9.062, 17.606], [1.867, 1.008, 16.172], [0.911, 4.217, 15.953], [9.777, 1.847, 18.256], [9.683, 5.618, 18.166], [4.772, 3.739, 21.088], [5.904, 1.976, 18.216], [3.335, 7.238, 22.609], [6.186, 8.986, 20.601], [2.582, 2.882, 15.817], [10.024, 0.239, 21.082], [7.438, 5.488, 22.186], [3.658, 8.988, 20.794], [0.895, 3.74, 22.554], [4.773, 7.24, 21.085], [6.145, 0.239, 22.557], [0.894, 0.238, 22.556], [1.152, 0.595, 18.04], [4.31, 4.008, 15.506], [7.832, 1.86, 17.901], [10.024, 7.239, 21.082], [6.418, 8.711, 17.008], [8.43, 4.49, 12.49], [2.618, 7.806, 14.022], [5.885, 5.35, 12.272], [2.663, 5.346, 15.415], [2.17, 8.282, 11.26], [7.738, 8.667, 18.741], [4.169, 7.662, 16.172], [10.249, 8.926, 14.303], [1.663, 5.8, 13.239]]}, "notes_on_the_results": {"known_limit": "Where our DFT code holds a lanthanide's 4f shell in the core, it uses pslibrary's PAW files with an added f projector. That projector was set by agreement with VASP, so a repeat in VASP isn't wholly independent. "}, "run_times": ["melt and quench of 2 cells with the learned potential PET-MAD, 64 runs (154 atoms): 1,974 to 5,751 s each on 4 vCPUs (AMD EPYC, Intel Xeon).", "r²SCAN relaxation in our DFT code, 128 runs (154 atoms): 101 to 719 s each on 16 vCPUs (AMD EPYC, Intel Xeon).", "HSE06 single point in our DFT code, 4 runs (154 atoms): 476 to 935 s each on 16 vCPUs (AMD EPYC, Intel Xeon)."]}